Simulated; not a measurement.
{"formula": "AgCu3Cr4O12", "space_group": "Im-3", "property": "band gap", "method": {"name": "HSE06, without phonons or spin–orbit coupling", "program": "dft", "known_error": "In our tests HSE06 left no gap in two magnets that are measured to have one of about 1 eV or more."}, "notes": ["The calculation keeps the crystal's symmetry, so it could miss a gap that needs orbitals or charges to order, or atoms to pair.", "The remaining notes are on the crystal's structure and ground state.", "r²SCAN binds monovalent Cu in oxides too weakly against divalent Cu and the metal, by about 0.1 eV for each Cu atom in our test against measurement. So it makes Cu₂O unstable against CuO and Cu, though the real one is stable.", "r²SCAN+U can choose the wrong magnetic order, or give one to a crystal that really has none."], "caution": "Some of these results are doubtful; see the notes after them.", "values": {"band_gap_eV": 0.0, "sizes_of_the_largest_moments_within_atomic_spheres_μB": {"Cr": 2.13, "O": 0.23, "Cu": 0.15}}, "structure": {"cell": {"a": 7.233}, "sites": [["Ag", "2a", 0, 0, 0], ["Cu", "6b", 0, 0.5, 0.5], ["Cr", "8c", 0.25, 0.25, 0.25], ["O", "24g", 0, 0.1766, 0.3146]], "relaxed_in": "r²SCAN+U (U = 1 eV on Cr)", "starting_structure": "a calculated one from the Alexandria database"}, "ground_state": {"method": "r²SCAN+U", "program": "dft", "energy_above_hull_meV_per_atom": 41, "band_gap_eV": 0.0, "magnetic_order": "antiferromagnetic", "kind_of_order_is_decided_in_this_method": false}, "notes_on_the_results": {"notes": ["The bands touch, cross or nearly do, so any gap is under 0.05 eV.", "The band edges aren't followed once the gap has closed, so how far the bands overlap or have crossed is unknown.", "HSE06's state is the lower of two that were found with the d or f orbitals filled differently, by 4 meV per atom.", "The remaining notes are on the crystal's structure and ground state.", "The magnetic order is undecided, since the states that were compared may fill their orbitals differently.", "In its magnetic order, a distortion strains the crystal by up to 0.9%, which is averaged out in the structure that is given.", "The crystal comes out as a metal with its U, which suits insulators: a U favours moments, and an order of charges or orbitals that would open a gap can be missed."]}, "run_times": {"this_property": ["HSE06 single point with band energies, 7 runs (40 atoms, 54 k-points, spin-polarised): from 7.4 min (bands at 8 k-points) to 17 min (bands at 11 k-points) on 32 vCPUs (Intel Xeon), summing to 78 min.", "PBEsol+U single point, 6 runs (40 atoms, 8 k-points, spin-polarised): 13 to 54 s each on 4 vCPUs, summing to 2.9 min.", "PBEsol+U search for the lowest filling of the orbitals (40 atoms, 8 k-points, spin-polarised, light settings): 5.1 min on 4 vCPUs (Intel Xeon).", "Together these used 42 vCPU-hours."]}}